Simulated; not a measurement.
{"formula": "RbP5", "space_group": "Pmc2_1", "property": "electric field gradients and quadrupole couplings", "method": {"name": "r²SCAN+rVV10", "program": "dft", "known_error": "In our tests on 74 crystals, 83 quadrupole couplings of various elements lay typically 10% from the measured ones, and within 25% four times in five, though small ones can be far off."}, "notes": ["The gradients are for atoms at rest. Vzz is the tensor's principal value of largest size. A coupling is the size of eQVzz/h, for the isotope's tabulated quadrupole moment Q (Stone, IAEA, INDC(NDS)-0833, 2021). A site's number counts its element's sites in the structure's order.", "The remaining notes are on the crystal's structure and ground state.", "The gap in r²SCAN+rVV10 is typically 20 to 30% too narrow, by our tests."], "caution": "Some of these results are doubtful; see the notes after them.", "structure": {"cell": {"a": 6.547, "b": 7.392, "c": 12.501}, "sites": [["Rb", "2a", 0, 0.0069, 0], ["Rb", "2b", 0.5, 0.1746, 0.1602], ["P", "2a", 0, 0.3518, 0.2105], ["P", "2a", 0, 0.3658, 0.6681], ["P", "2a", 0, 0.3924, 0.3803], ["P", "2b", 0.5, 0.2074, 0.5235], ["P", "2b", 0.5, 0.3728, 0.6688], ["P", "2b", 0.5, 0.3941, 0.392], ["P", "4c", 0.245, 0.4093, 0.9168], ["P", "4c", 0.249, 0.2433, 0.7638]], "relaxed_in": "r²SCAN+rVV10", "starting_structure": "a calculated one from the Open Quantum Materials Database"}, "values": {"sites": {"Rb1": {"Vzz_1e21_V_per_m2": -4.03, "asymmetry": 0.54, "Vzz_axis": "at 21° to its shortest bond (to P)", "isotope": "87Rb", "quadrupole_coupling_size_MHz": 13.0, "highest_NQR_line_MHz": 6.82}, "Rb2": {"Vzz_1e21_V_per_m2": -3.23, "asymmetry": 0.02, "Vzz_axis": "towards a neighbouring P", "isotope": "87Rb", "quadrupole_coupling_size_MHz": 10.4, "highest_NQR_line_MHz": 5.22}, "P1": {"Vzz_1e21_V_per_m2": 10.7, "asymmetry": 0.9}, "P2": {"Vzz_1e21_V_per_m2": -10.6, "asymmetry": 0.06}, "P3": {"Vzz_1e21_V_per_m2": -10.9, "asymmetry": 0.02}, "P4": {"Vzz_1e21_V_per_m2": -10.9, "asymmetry": 0.84}, "P5": {"Vzz_1e21_V_per_m2": -8.85, "asymmetry": 0.21}, "P6": {"Vzz_1e21_V_per_m2": -9.52, "asymmetry": 0.13}, "P7": {"Vzz_1e21_V_per_m2": -8.59, "asymmetry": 0.4}, "P8": {"Vzz_1e21_V_per_m2": -8.73, "asymmetry": 0.35}}}, "ground_state": {"method": "r²SCAN+rVV10", "program": "dft", "energy_above_hull_meV_per_atom": 0, "magnetic_order": "none"}, "notes_on_the_results": {"notes": ["Where the asymmetry is near 1, Vzz's sign and axis say little.", "The remaining notes are on the crystal's structure and ground state.", "Learned potentials relaxed some other structures of this formula and put them higher, and DFT didn't calculate them, so one may still be lower."]}, "run_times": {"this_property": ["r²SCAN+rVV10 single point with electric field gradients (24 atoms, 64 k-points): 10 s on 16 vCPUs (AMD EPYC)."]}}